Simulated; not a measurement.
{"fragment": "tmeda", "formula": "C6H16N2", "covered_by": "Cl*, 6 in the cell, or 5.2 a nm²", "abbreviations": {"tmeda": "tetramethylethylenediamine, C6H16N2"}, "face": "NiSi₂(111)", "about": "Part of a network of reactions for the thermal atomic layer deposition of NiSi2 on itself. The slab was cut from the crystal at rev-vdW-DF2's lattice (a = 5.437 Å), and is 10.9 Å thick, with its lowest 50% of atoms held and Si outermost. In rev-vdW-DF2 it had the lowest surface energy of 18 endings of 9 low-index faces that aren't polar, each in its smallest cell, at chemical potentials midway between those of the film's equilibria with its two neighbouring solids. In rev-vdW-DF2's tests of this slab with Cl, CO and an adatom, a finer k-mesh than the energies' moved an energy of adsorption by up to 0.02 eV (2.5%), a wider cell (where the site was the same) by 0.009 eV (1.1%), and more held layers by 0.01 eV (1.2%), where the percentages are of those energies' mean size.", "method": "Plane-wave PAW DFT in our DFT code. rev-vdW-DF2 made the structures and vibrations, from starts that learned potentials proposed, and r²SCAN+rVV10, optB88-vdW and RPBE are single points on those structures. optB88-vdW is close kin to rev-vdW-DF2, so their agreement shows little. RPBE has no dispersion, so it binds large fragments too weakly, to the slab and to each other. A star marks what is adsorbed. Energies are electronic, with no zero-point energy unless they say so. PET-MAD ran with D3 dispersion. The slab is Ni36Si72, with its lowest 54 atoms held, in a cell of 1.15 nm² by 30 Å, with a dipole correction. Its k-mesh is 2×2 shifted for structures and 3×3 shifted for energies, which are extrapolated from a Gaussian smearing of 0.2 eV. Each energy had a search for lower electronic states. rev-vdW-DF2's also tested for a magnet, and the other methods have spin only where it found one. In a bond or a structure the slab's atoms are marked (s) and the layer's (l), and z is from the slab's highest atom under the layer alone. Atoms count as bonded within 1.22 times the sum of their covalent radii plus 0.1 Å, and hollows of different stacking aren't told apart. Wavenumbers are with the slab held still, so by the reduced mass the stretch of a bond to one of its atoms is too low, by up to about half where that atom is much the lighter. The layer is held still too, so the stretch of a heavy atom's bond to one of its light atoms can be several times too low. The layer's copies are spectators, and whatever the equation names is added to them. Every structure has that same count, which stay whole on the slab but are arranged anew, and its energy is taken against the layer alone, as its own search arranged it, which needn't be the lowest way. What is added can squeeze the spectators into the rest of a small cell, which can cost more than on a wide face at this coverage. Only a metal atom that is added, bare or in a complex, may bond to spectators, and not if one of its ligands is their like. Any other bond to one counts as another species, and so as another step. Whether such a layer would form, or last at a process's temperature, isn't tested here.", "the_layer_alone_in_rev-vdW-DF2": {"copies_by_their_bonds": {"Cl to 1 Si": 6}}, "known_errors": ["Against 9 binding energies of H, O and small molecules on Ru, Rh and Ir, derived from measurements, the mean absolute error was 0.33 eV (29% of the mean size) in rev-vdW-DF2, 0.49 (43%) in r²SCAN+rVV10, 0.33 (29%) in optB88-vdW and 0.29 (25%) in RPBE. In rev-vdW-DF2, all of them were too strong. RPBE's error is mostly that of NH₃ and two alkanes, which it binds too weakly or not at all. In rev-vdW-DF2, 7 differences between them of over 0.2 eV (0.61 on average) were 25% off, and 100% had the right sign. So rev-vdW-DF2 missed our pass mark (0.2 eV and 25%, with differences under 50% off and 85% right in sign). Trends between faces are barely tested. No measured case had a halogen, a precursor or a large ligand, or was on Mo or a compound.", "That check is of clean faces. Among spectators only two values were checked, water's binding among O on Ru and CO's barrier to burning among O on Rh (with 0.44 of a layer, against the measured 0.5), and the mean absolute error was 0.18 eV (20% of the mean size) in rev-vdW-DF2, 0.33 (37%) in r²SCAN+rVV10, 0.18 (21%) in optB88-vdW and 0.27 (30%) in RPBE. These are too few for a pass.", "A lower arrangement may exist. A fragment that is no step's reactant has seldom had such a start.", "Of 161 random states and tops on covered faces, a search twice as long from another seed found one lower by over 0.1 eV for 29 (18%), by 1.12 eV at most, and only a higher one for 25. It found one for 1 of the 2 that had none.", "In 14 random cases with no spin in the narrower cells, VASP's r²SCAN+rVV10 gave the saddles' heights over their two ends within 0.008 eV of this program's on average (1.0% of their mean size), and 0.04 eV at worst."], "search": "The learned potential PET-MAD relaxed 65 starts, and then 32 changes to the lowest. Another learned potential relaxed the lowest again. DFT relaxed 5 of the proposed structures.", "reaction": "tmeda(g) → tmeda*", "its_energy_eV": {"covered": {"rev-vdW-DF2": -1.42, "r²SCAN+rVV10": -1.58, "optB88-vdW": -1.61, "RPBE": 0.42, "range": "2.03 eV, 161% of their mean size (0.19 eV without RPBE)", "signs": "differ, but only by RPBE's"}, "clean": {"rev-vdW-DF2": -1.52, "r²SCAN+rVV10": -1.73, "optB88-vdW": -1.59, "RPBE": 0.17}}, "rise_from_the_clean_face_eV": {"rev-vdW-DF2": 0.1, "r²SCAN+rVV10": 0.15, "optB88-vdW": -0.02, "RPBE": 0.25, "range": "0.27 eV, 208% of their mean size (0.17 eV without RPBE)", "signs": "too near zero to tell"}, "in_rev-vdW-DF2": {"bonded": "N to 1 Si", "bonded_on_the_clean_face": "N to 1 Si (×2)", "bonds_to_the_slab_Å": {"N5–Si(s)": [2.06]}, "own_bonds_Å": {"C1–N5": 1.49, "N5–C6": 1.48, "N5–C10": 1.5, "C10–C13": 1.54, "C13–N16": 1.45, "N16–C17": 1.45, "N16–C21": 1.45}, "bader_charge_e": 0.1, "bader_charges_e": {"C1": 0.26, "N5": -1.13, "C6": 0.27, "C10": 0.25, "C13": 0.36, "N16": -0.96, "C17": 0.34, "C21": 0.34}, "work_function_eV": {"the_layer_alone": 5.64, "with_it": 4.71}, "wavenumbers_cm-1": "53 65 80 98 114 128 169 205 217 245 256 258 274 282 296 383 408 425 442 473 546 758 794 828 966 974 985 1028 1037 1041 1073 1080 1106 1121 1165 1203 1227 1267 1302 1310 1330 1352 1390 1394 1408 1412 1417 1420 1426 1429 1435 1439 1446 1447 1460 1461 2752 2866 2933 2958 2963 2965 2969 2979 2981 3008 3027 3031 3031 3053 3083 3097", "to_the_nearest_spectators_Å": ["H4–Cl(l) 2.52", "H7–Cl(l) 2.62", "H8–Cl(l) 2.70"], "structure_Å": "C1 0.00 0.00 2.62; H2 0.55 0.86 2.21; H3 0.05 0.05 3.72; H4 -1.04 0.03 2.30; N5 0.65 -1.26 2.16; C6 2.04 -1.29 2.69; H7 2.54 -2.20 2.34; H8 2.57 -0.40 2.33; H9 2.02 -1.27 3.79; C10 -0.09 -2.49 2.59; H11 0.54 -3.34 2.31; H12 -1.01 -2.54 1.99; C13 -0.46 -2.56 4.09; H14 0.41 -2.30 4.71; H15 -1.26 -1.85 4.31; N16 -0.91 -3.88 4.50; C17 -2.11 -4.34 3.82; H18 -1.94 -4.60 2.75; H19 -2.49 -5.24 4.31; H20 -2.88 -3.56 3.86; C21 0.13 -4.90 4.52; H22 1.02 -4.52 5.05; H23 0.44 -5.25 3.51; H24 -0.25 -5.78 5.07; Si(s) 0.80 -1.26 0.10; Cl(l) -3.22 -1.21 2.07; Cl(l) 2.91 -4.78 2.09; Cl(l) 2.90 2.27 2.12"}, "run_times": ["a search for a fragment's layers with the learned potential PET-MAD (126 atoms): 3,204 s on 16 vCPUs (AMD EPYC).", "anneals by molecular dynamics, and relaxations with a learned potential, and not DFT (114 atoms): 96 s on one shared H100.", "relaxations with a learned potential, and not DFT, 2 runs (114 to 138 atoms): 1 to 2 s each on one shared H100.", "rev-vdW-DF2 relaxation of a slab in our DFT code, 8 runs (114 to 138 atoms): 76 to 1,136 s each on 16 vCPUs (AMD EPYC, Intel Xeon).", "rev-vdW-DF2 single point on a slab in our DFT code, with a search for lower electronic states, 4 runs (114 to 138 atoms): 23 to 552 s each on 16 vCPUs (AMD EPYC, Intel Xeon).", "a search for a fragment's poses with the learned potential PET-MAD (132 atoms): 947 s on 16 vCPUs (Intel Xeon).", "a search for a fragment's poses among spectators with the learned potential PET-MAD (138 atoms): 701 s on 16 vCPUs (AMD EPYC).", "r²SCAN+rVV10 single point on a slab in our DFT code, with a search for lower electronic states, 2 runs (114 to 138 atoms): 251 to 275 s each on 16 vCPUs (AMD EPYC, Intel Xeon).", "optB88-vdW single point on a slab in our DFT code, with a search for lower electronic states, 2 runs (114 to 138 atoms): 139 to 158 s each on 16 vCPUs (AMD EPYC, Intel Xeon).", "RPBE single point on a slab in our DFT code, with a search for lower electronic states, 2 runs (114 to 138 atoms): 47 to 68 s each on 16 vCPUs (AMD EPYC).", "rev-vdW-DF2 force constants of an adsorbate by finite differences in our DFT code, 4 runs (138 atoms): 712 to 1,467 s each on 16 vCPUs (AMD EPYC, Intel Xeon)."]}